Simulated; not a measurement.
{"formula": "InCrSe3", "space_group": "P2_1/m", "property": "Bader charges", "method": {"name": "r²SCAN+rVV10, with Bader's analysis of the density", "program": "our DFT code", "known_error": "In our tests on over 100 crystals, our DFT code's and VASP's mean charges of an element differed by 0.01 e in the median, and by about 0.3 e at most, in perchlorates, where our DFT code's match a calculation with all the electrons."}, "notes": ["Sites are numbered by element in the order of the structure's list, and are given only where an element's atoms differ by 0.05 e or more.", "A Bader charge is not an oxidation state: in a salt it's usually smaller, and in an alloy it also counts how the atoms share the space.", "Our own script averages the atoms' charges, and gives any maximum of the density on a bond between two like atoms of a non-metal or metalloid to those atoms.", "The remaining notes are on the crystal's structure and ground state.", "Without a U, the gap in r²SCAN+rVV10 of a compound with moments on an open d shell can be several times too narrow.", "r²SCAN+rVV10 can choose the wrong magnetic order, or give one to a crystal that really has none."], "caution": "The crystal's structure or ground state is in some doubt; see the notes after the results.", "values": {"mean_charges_e": {"In": 1.17, "Cr": 1.26, "Se": -0.81}, "charges_of_unlike_sites_e": {"Se1": -0.73, "Se2": -0.71, "Se3": -1.0}, "mean_basin_volumes_Å3": {"In": 17.9, "Cr": 10.9, "Se": 29.0}}, "structure": {"cell": {"a": 6.71, "b": 3.798, "c": 9.084, "beta": 89.42}, "sites": [["In", "2e", 0.0905, 0.25, 0.2735], ["Cr", "2e", 0.4185, 0.25, 0.6616], ["Se", "2e", 0.1233, 0.25, 0.8373], ["Se", "2e", 0.4536, 0.25, 0.1804], ["Se", "2e", 0.7362, 0.25, 0.4994]], "relaxed_in": "r²SCAN+rVV10", "starting_structure": "a calculated one from the Alexandria database"}, "ground_state": {"method": "r²SCAN+rVV10", "program": "our DFT code", "energy_above_hull_meV_per_atom": 46, "magnetic_order": "antiferromagnetic"}, "notes_on_the_results": {"notes": ["The remaining notes are on the crystal's structure and ground state.", "Another structure of this formula, one built by analogy with a form of GaCrSe₃, in space group Pnma, lies 15 meV per atom below the crystal."]}, "run_times": {"this_property": ["Our DFT code, r²SCAN+rVV10 single point with Bader charges (20 atoms, 80 k-points, spin-polarised): 67 s on 16 vCPUs (Intel Xeon)."]}}